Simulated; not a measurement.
{"material": "amorphous Sm₀.₇Si₀.₃O₁.₆₅ on 4H-SiC", "family": "amorphous insulators on GaN and silicon carbide", "design": {"channel": "4H-SiC", "host": "Sm", "guest": "Si", "share": 0.3, "nitrogen": 0}, "what": "one periodic stack of amorphous Sm₀.₇Si₀.₃O₁.₆₅ and 4H-SiC(0001), with two interfaces", "formula": "Sm26C120H24O73Si131", "method": "Quenched from the melt with the learned potential PET-MAD, and partly relaxed in r²SCAN (our DFT code) with the channel's inner planes held. The barriers use this stack's line-up, HSE06 edges for the channel, and dielectric-dependent PBE0 edges for the vibrating glass. The channel is two mirrored halves, whose backs are capped with hydrogen and face each other across a gap.", "check_against_measurements": {"summary": "Barriers for holes were compared with 18 photoemission values from three groups, mostly of simple oxides on GaN. A change of insulator within one group's values was 0.63 eV off, against 1.03 eV for predicting no change, but among the metal oxides alone it was hardly better than predicting no change. Barriers for electrons failed the same check (1.6 eV off, no better than no change), and oxynitrides, the interface's own dipole and the other properties are unchecked.", "properties": {"barrier for holes": {"bar": "missed, with an error in a change of 0.63 eV, where 0.5 was allowed and predicting no change gives 1.03", "least_change_taken_as_resolved": "0.65 eV"}}, "failed": {"barrier for electrons": "an error in a change of 1.63 eV, against a bar of 0.50 and 1.60 for predicting no change"}}, "known_limit": "Against 12 measured cases on GaN and SiC, ten of this method's conduction edges were within about 0.8 eV, as often high as low. MgO's was about 3 eV too low, and that of an oxide of Al and Ti 1.5 eV too high. So a change in the barrier for electrons between insulators was no better than predicting none. Where our DFT code holds a lanthanide's 4f shell in the core, it uses pslibrary's PAW files with an added f projector. That projector was set by agreement with VASP, so a repeat in VASP isn't wholly independent.", "caveats": ["The learned potential treated Sm as Y. DFT has Sm with its 4f shell in the core, so the edges leave out any 4f levels.", "By our own rule, a cell is partly crystallised if its cations' strongest Bragg peak is over half a perfect crystal's. Glassy ones have 0.15 to 0.4 of it, and some lie between.", "The hybrid's gaps of these glasses can miss those of real films by about 2 eV either way. Silica's is 9.9 eV against a measured 8.9 (Afanas'ev and Stesmans, 2000), and MgO's barriers on GaN are 2.3 eV for holes and 0.1 for electrons, against a measured 1.2 and 2.8 (Supardan and colleagues, 2019)."], "quench_ps": 14.1, "partly_crystallised": false, "strongest_bragg_peak_of_the_cations": 0.299, "barriers_ev": {"electrons": -0.541, "holes": 3.508}, "r2scan_gap_at_one_k_point_ev": 1.568, "largest_force_left_ev_angstrom": 0.313, "structure_from_learned_potential": {"lattice_angstrom": [[9.228, 5.328, 0.0], [-9.228, 5.328, 0.0], [0.0, 0.0, 45.07]], "sites_fractional": [["Si", 0.9999, 0.504, 0.6098], ["Si", 0.1693, 0.8422, 0.6088], ["Si", 0.9982, 0.0008, 0.6077], ["Si", 0.1667, 0.3296, 0.6085], ["Si", 0.3257, 0.6595, 0.6079], ["Si", 0.3409, 0.1731, 0.6075], ["Si", 0.496, 0.5021, 0.6081], ["Si", 0.6616, 0.8332, 0.6081], ["Si", 0.5005, 0.0052, 0.6086], ["Si", 0.6667, 0.3417, 0.6092], ["Si", 0.834, 0.671, 0.6095], ["Si", 0.8352, 0.1667, 0.6092], ["C", 0.1644, 0.6703, 0.5949], ["C", 0.3356, 0.0036, 0.5938], ["C", 0.1675, 0.1651, 0.5941], ["C", 0.3296, 0.4977, 0.5934], ["C", 0.4948, 0.8329, 0.5949], ["C", 0.5028, 0.3393, 0.5935], ["C", 0.6666, 0.6689, 0.5947], ["C", 0.8311, 0.9999, 0.5942], ["C", 0.6689, 0.172, 0.5955], ["C", 0.8346, 0.5044, 0.5951], ["C", 0.9997, 0.8352, 0.5945], ["C", 0.0003, 0.3357, 0.5954], ["Si", 0.166, 0.6673, 0.5527], ["Si", 0.3336, 0.0003, 0.5522], ["Si", 0.1668, 0.1664, 0.5523], ["Si", 0.3325, 0.4993, 0.5521], ["Si", 0.4988, 0.8331, 0.5526], ["Si", 0.5007, 0.3344, 0.5521], ["Si", 0.6669, 0.667, 0.5526], ["Si", 0.8329, 0.0, 0.5523], ["Si", 0.6671, 0.1679, 0.5529], ["Si", 0.8335, 0.5007, 0.5528], ["Si", 0.9998, 0.8334, 0.5525], ["Si", 0.9999, 0.334, 0.5529], ["C", 0.1667, 0.5, 0.5383], ["C", 0.3333, 0.8333, 0.5383], ["C", 0.1667, 1.0, 0.5383], ["C", 0.3333, 0.3333, 0.5383], ["C", 0.5, 0.6667, 0.5383], ["C", 0.5, 0.1667, 0.5383], ["C", 0.6667, 0.5, 0.5383], ["C", 0.8333, 0.8333, 0.5383], ["C", 0.6667, 1.0, 0.5383], ["C", 0.8333, 0.3333, 0.5383], ["C", 0.0, 0.6667, 0.5383], ["C", 0.0, 0.1667, 0.5383], ["Si", 0.1667, 0.5, 0.4963], ["Si", 0.3333, 0.8333, 0.4963], ["Si", 0.1667, 1.0, 0.4963], ["Si", 0.3333, 0.3333, 0.4963], ["Si", 0.5, 0.6667, 0.4963], ["Si", 0.5, 0.1667, 0.4963], ["Si", 0.6667, 0.5, 0.4963], ["Si", 0.8333, 0.8333, 0.4963], ["Si", 0.6667, 1.0, 0.4963], ["Si", 0.8333, 0.3333, 0.4963], ["Si", 0.0, 0.6667, 0.4963], ["Si", 0.0, 0.1667, 0.4963], ["C", 0.1667, 0.6667, 0.4823], ["C", 0.3333, 0.0, 0.4823], ["C", 0.1667, 0.1667, 0.4823], ["C", 0.3333, 0.5, 0.4823], ["C", 0.5, 0.8333, 0.4823], ["C", 0.5, 0.3333, 0.4823], ["C", 0.6667, 0.6667, 0.4823], ["C", 0.8333, 0.0, 0.4823], ["C", 0.6667, 0.1667, 0.4823], ["C", 0.8333, 0.5, 0.4823], ["C", 0.0, 0.8333, 0.4823], ["C", 0.0, 0.3333, 0.4823], ["Si", 0.1667, 0.6667, 0.4404], ["Si", 0.3333, 0.0, 0.4404], ["Si", 0.1667, 0.1667, 0.4404], ["Si", 0.3333, 0.5, 0.4404], ["Si", 0.5, 0.8333, 0.4404], ["Si", 0.5, 0.3333, 0.4404], ["Si", 0.6667, 0.6667, 0.4404], ["Si", 0.8333, 0.0, 0.4404], ["Si", 0.6667, 0.1667, 0.4404], ["Si", 0.8333, 0.5, 0.4404], ["Si", 0.0, 0.8333, 0.4404], ["Si", 0.0, 0.3333, 0.4404], ["C", 1.0, 0.5, 0.4266], ["C", 0.1667, 0.8333, 0.4266], ["C", 0.0, 0.0, 0.4266], ["C", 0.1667, 0.3333, 0.4266], ["C", 0.3333, 0.6667, 0.4266], ["C", 0.3333, 0.1667, 0.4266], ["C", 0.5, 0.5, 0.4266], ["C", 0.6667, 0.8333, 0.4266], ["C", 0.5, 1.0, 0.4266], ["C", 0.6667, 0.3333, 0.4266], ["C", 0.8333, 0.6667, 0.4266], ["C", 0.8333, 0.1667, 0.4266], ["Si", 1.0, 0.5, 0.3846], ["Si", 0.1667, 0.8333, 0.3846], ["Si", 0.0, 0.0, 0.3846], ["Si", 0.1667, 0.3333, 0.3846], ["Si", 0.3333, 0.6667, 0.3846], ["Si", 0.3333, 0.1667, 0.3846], ["Si", 0.5, 0.5, 0.3846], ["Si", 0.6667, 0.8333, 0.3846], ["Si", 0.5, 1.0, 0.3846], ["Si", 0.6667, 0.3333, 0.3846], ["Si", 0.8333, 0.6667, 0.3846], ["Si", 0.8333, 0.1667, 0.3846], ["C", 0.1667, 0.6667, 0.3706], ["C", 0.3333, 0.0, 0.3706], ["C", 0.1667, 0.1667, 0.3706], ["C", 0.3333, 0.5, 0.3706], ["C", 0.5, 0.8333, 0.3706], ["C", 0.5, 0.3333, 0.3706], ["C", 0.6667, 0.6667, 0.3706], ["C", 0.8333, 0.0, 0.3706], ["C", 0.6667, 0.1667, 0.3706], ["C", 0.8333, 0.5, 0.3706], ["C", 0.0, 0.8333, 0.3706], ["C", 0.0, 0.3333, 0.3706], ["H", 0.1667, 0.6667, 0.3468], ["H", 0.3333, 0.0, 0.3468], ["H", 0.1667, 0.1667, 0.3468], ["H", 0.3333, 0.5, 0.3468], ["H", 0.5, 0.8333, 0.3468], ["H", 0.5, 0.3333, 0.3468], ["H", 0.6667, 0.6667, 0.3468], ["H", 0.8333, 0.0, 0.3468], ["H", 0.6667, 0.1667, 0.3468], ["H", 0.8333, 0.5, 0.3468], ["H", 0.0, 0.8333, 0.3468], ["H", 0.0, 0.3333, 0.3468], ["Si", 0.0005, 0.5071, 0.0008], ["Si", 0.1673, 0.8358, 0.0013], ["Si", 0.9948, 0.0012, 0.0017], ["Si", 0.1635, 0.3365, 0.9992], ["Si", 0.3311, 0.6681, 0.9992], ["Si", 0.3279, 0.1692, 0.9991], ["Si", 0.499, 0.5045, 0.9985], ["Si", 0.6647, 0.8358, 0.0], ["Si", 0.4995, 0.0009, 0.0015], ["Si", 0.665, 0.3385, 0.9982], ["Si", 0.8321, 0.6697, 0.9999], ["Si", 0.8306, 0.1697, 0.0013], ["C", 0.167, 0.6701, 0.0148], ["C", 0.3329, 0.0045, 0.0137], ["C", 0.1634, 0.1694, 0.0137], ["C", 0.3314, 0.5011, 0.0132], ["C", 0.4977, 0.8337, 0.0141], ["C", 0.4976, 0.3351, 0.0127], ["C", 0.6657, 0.6688, 0.0137], ["C", 0.8299, 0.0027, 0.0149], ["C", 0.6645, 0.1714, 0.0137], ["C", 0.831, 0.5023, 0.0135], ["C", 0.999, 0.8349, 0.0141], ["C", 0.9987, 0.3374, 0.0138], ["Si", 0.1669, 0.6672, 0.0561], ["Si", 0.3333, 0.0011, 0.0558], ["Si", 0.1666, 0.1677, 0.0557], ["Si", 0.3331, 0.5001, 0.0553], ["Si", 0.4995, 0.8328, 0.0558], ["Si", 0.4997, 0.3337, 0.0551], ["Si", 0.6662, 0.6667, 0.0555], ["Si", 0.8325, 0.0004, 0.0562], ["Si", 0.6663, 0.1679, 0.0558], ["Si", 0.8325, 0.5002, 0.0556], ["Si", 0.9996, 0.8331, 0.056], ["Si", 0.0002, 0.3341, 0.0558], ["C", 0.1667, 0.5, 0.0697], ["C", 0.3333, 0.8333, 0.0697], ["C", 0.1667, 1.0, 0.0697], ["C", 0.3333, 0.3333, 0.0697], ["C", 0.5, 0.6667, 0.0697], ["C", 0.5, 0.1667, 0.0697], ["C", 0.6667, 0.5, 0.0697], ["C", 0.8333, 0.8333, 0.0697], ["C", 0.6667, 1.0, 0.0697], ["C", 0.8333, 0.3333, 0.0697], ["C", 0.0, 0.6667, 0.0697], ["C", 0.0, 0.1667, 0.0697], ["Si", 0.1667, 0.5, 0.1117], ["Si", 0.3333, 0.8333, 0.1117], ["Si", 0.1667, 1.0, 0.1117], ["Si", 0.3333, 0.3333, 0.1117], ["Si", 0.5, 0.6667, 0.1117], ["Si", 0.5, 0.1667, 0.1117], ["Si", 0.6667, 0.5, 0.1117], ["Si", 0.8333, 0.8333, 0.1117], ["Si", 0.6667, 1.0, 0.1117], ["Si", 0.8333, 0.3333, 0.1117], ["Si", 0.0, 0.6667, 0.1117], ["Si", 0.0, 0.1667, 0.1117], ["C", 0.1667, 0.6667, 0.1257], ["C", 0.3333, 0.0, 0.1257], ["C", 0.1667, 0.1667, 0.1257], ["C", 0.3333, 0.5, 0.1257], ["C", 0.5, 0.8333, 0.1257], ["C", 0.5, 0.3333, 0.1257], ["C", 0.6667, 0.6667, 0.1257], ["C", 0.8333, 0.0, 0.1257], ["C", 0.6667, 0.1667, 0.1257], ["C", 0.8333, 0.5, 0.1257], ["C", 0.0, 0.8333, 0.1257], ["C", 0.0, 0.3333, 0.1257], ["Si", 0.1667, 0.6667, 0.1676], ["Si", 0.3333, 0.0, 0.1676], ["Si", 0.1667, 0.1667, 0.1676], ["Si", 0.3333, 0.5, 0.1676], ["Si", 0.5, 0.8333, 0.1676], ["Si", 0.5, 0.3333, 0.1676], ["Si", 0.6667, 0.6667, 0.1676], ["Si", 0.8333, 0.0, 0.1676], ["Si", 0.6667, 0.1667, 0.1676], ["Si", 0.8333, 0.5, 0.1676], ["Si", 0.0, 0.8333, 0.1676], ["Si", 0.0, 0.3333, 0.1676], ["C", 1.0, 0.5, 0.1814], ["C", 0.1667, 0.8333, 0.1814], ["C", 0.0, 0.0, 0.1814], ["C", 0.1667, 0.3333, 0.1814], ["C", 0.3333, 0.6667, 0.1814], ["C", 0.3333, 0.1667, 0.1814], ["C", 0.5, 0.5, 0.1814], ["C", 0.6667, 0.8333, 0.1814], ["C", 0.5, 1.0, 0.1814], ["C", 0.6667, 0.3333, 0.1814], ["C", 0.8333, 0.6667, 0.1814], ["C", 0.8333, 0.1667, 0.1814], ["Si", 1.0, 0.5, 0.2235], ["Si", 0.1667, 0.8333, 0.2235], ["Si", 0.0, 0.0, 0.2235], ["Si", 0.1667, 0.3333, 0.2235], ["Si", 0.3333, 0.6667, 0.2235], ["Si", 0.3333, 0.1667, 0.2235], ["Si", 0.5, 0.5, 0.2235], ["Si", 0.6667, 0.8333, 0.2235], ["Si", 0.5, 1.0, 0.2235], ["Si", 0.6667, 0.3333, 0.2235], ["Si", 0.8333, 0.6667, 0.2235], ["Si", 0.8333, 0.1667, 0.2235], ["C", 0.1667, 0.6667, 0.2375], ["C", 0.3333, 0.0, 0.2375], ["C", 0.1667, 0.1667, 0.2375], ["C", 0.3333, 0.5, 0.2375], ["C", 0.5, 0.8333, 0.2375], ["C", 0.5, 0.3333, 0.2375], ["C", 0.6667, 0.6667, 0.2375], ["C", 0.8333, 0.0, 0.2375], ["C", 0.6667, 0.1667, 0.2375], ["C", 0.8333, 0.5, 0.2375], ["C", 0.0, 0.8333, 0.2375], ["C", 0.0, 0.3333, 0.2375], ["H", 0.1667, 0.6667, 0.2612], ["H", 0.3333, 0.0, 0.2612], ["H", 0.1667, 0.1667, 0.2612], ["H", 0.3333, 0.5, 0.2612], ["H", 0.5, 0.8333, 0.2612], ["H", 0.5, 0.3333, 0.2612], ["H", 0.6667, 0.6667, 0.2612], ["H", 0.8333, 0.0, 0.2612], ["H", 0.6667, 0.1667, 0.2612], ["H", 0.8333, 0.5, 0.2612], ["H", 0.0, 0.8333, 0.2612], ["H", 0.0, 0.3333, 0.2612], ["Si", 0.9284, 0.9311, 0.807], ["O", 0.838, 0.6732, 0.6464], ["O", 0.8876, 0.1017, 0.9148], ["O", 0.1709, 0.8631, 0.6453], ["O", 0.8138, 0.299, 0.8598], ["Si", 0.6207, 0.4703, 0.7915], ["Sm", 0.0492, 0.8543, 0.8735], ["O", 0.177, 0.8389, 0.965], ["O", 0.5871, 0.9411, 0.8612], ["O", 0.4867, 0.0608, 0.82], ["O", 0.6679, 0.3526, 0.9611], ["O", 0.5245, 0.8877, 0.7608], ["Sm", 0.5756, 0.9248, 0.8067], ["O", 0.9232, 0.8091, 0.8316], ["O", 0.2223, 0.2865, 0.7571], ["O", 0.9333, 0.8498, 0.7765], ["Sm", 0.822, 0.7495, 0.7326], ["O", 0.5228, 0.3178, 0.7742], ["O", 0.0133, 0.2693, 0.8388], ["O", 0.8744, 0.9921, 0.7322], ["O", 0.0403, 0.5383, 0.8308], ["O", 0.3393, 0.1056, 0.736], ["O", 0.6691, 0.357, 0.646], ["Sm", 0.7268, 0.0685, 0.7395], ["O", 0.2902, 0.3062, 0.9035], ["Sm", 0.1315, 0.4409, 0.6753], ["O", 0.9124, 0.3316, 0.7023], ["O", 0.3605, 0.986, 0.9189], ["O", 0.8229, 0.1709, 0.9651], ["O", 0.8346, 0.5766, 0.7083], ["O", 0.6298, 0.2555, 0.7262], ["Si", 0.1951, 0.8648, 0.9303], ["Sm", 0.8432, 0.0675, 0.8644], ["Sm", 0.7082, 0.2121, 0.673], ["O", 0.2902, 0.5042, 0.7164], ["Sm", 0.0769, 0.31, 0.7888], ["O", 0.78, 0.5552, 0.7761], ["Sm", 0.218, 0.2543, 0.8574], ["O", 0.4596, 0.6502, 0.8763], ["O", 0.3048, 0.4322, 0.8257], ["Si", 0.5056, 0.9855, 0.9304], ["O", 0.5066, 0.0132, 0.6453], ["Si", 0.4869, 0.256, 0.7391], ["O", 0.8714, 0.2587, 0.7696], ["O", 0.3128, 0.1712, 0.9623], ["Si", 0.8193, 0.1937, 0.9303], ["O", 0.8371, 0.6742, 0.9629], ["O", 0.036, 0.889, 0.7064], ["Si", 0.3119, 0.9969, 0.8246], ["Si", 0.2906, 0.3569, 0.7245], ["Si", 0.5637, 0.818, 0.8854], ["O", 0.5043, 0.9962, 0.9653], ["Sm", 0.0174, 0.7012, 0.7968], ["O", 0.4993, 0.8432, 0.9159], ["Sm", 0.0302, 0.7014, 0.6772], ["O", 0.6064, 0.4032, 0.8904], ["O", 0.2712, 0.5377, 0.7772], ["O", 0.3101, 0.6387, 0.644], ["O", 0.1131, 0.466, 0.8788], ["Si", 0.3886, 0.5592, 0.8017], ["O", 0.4602, 0.3816, 0.7215], ["Sm", 0.8165, 0.9488, 0.6771], ["Sm", 0.2945, 0.6968, 0.7421], ["Sm", 0.2676, 0.6657, 0.856], ["O", 0.0064, 0.5236, 0.9646], ["Sm", 0.8203, 0.8376, 0.9352], ["O", 0.3597, 0.181, 0.6431], ["O", 0.3178, 0.6601, 0.9635], ["O", 0.0055, 0.5131, 0.6468], ["O", 0.8521, 0.6784, 0.8957], ["O", 0.1511, 0.3343, 0.9622], ["Sm", 0.6433, 0.5323, 0.6748], ["O", 0.0728, 0.6246, 0.7586], ["O", 0.2128, 0.9324, 0.7956], ["O", 0.0959, 0.9333, 0.9194], ["O", 0.179, 0.2242, 0.7035], ["O", 0.164, 0.3143, 0.6444], ["O", 0.8366, 0.1557, 0.6458], ["O", 0.9105, 0.3584, 0.9198], ["Sm", 0.6665, 0.6054, 0.8671], ["O", 0.1408, 0.7152, 0.9111], ["Sm", 0.5887, 0.2511, 0.8543], ["O", 0.9927, 0.9986, 0.6445], ["Sm", 0.1193, 0.1517, 0.9321], ["O", 0.983, 0.9967, 0.9657], ["O", 0.789, 0.9475, 0.8173], ["Sm", 0.1157, 0.0484, 0.7469], ["O", 0.6721, 0.8393, 0.9643], ["O", 0.3266, 0.1314, 0.8455], ["O", 0.6348, 0.4456, 0.8276], ["O", 0.4213, 0.7091, 0.8187], ["Si", 0.9867, 0.3971, 0.8529], ["Sm", 0.8674, 0.4328, 0.7391], ["O", 0.0622, 0.0946, 0.8022], ["Sm", 0.1631, 0.5162, 0.9334], ["O", 0.6776, 0.7303, 0.699], ["Sm", 0.1867, 0.0735, 0.6707], ["O", 0.7228, 0.8324, 0.8883], ["O", 0.5428, 0.5726, 0.791], ["O", 0.4904, 0.5051, 0.6437], ["O", 0.2389, 0.7194, 0.6976], ["O", 0.6486, 0.8337, 0.6445], ["O", 0.651, 0.1267, 0.9174], ["Sm", 0.4554, 0.8224, 0.67], ["O", 0.0344, 0.0517, 0.8722], ["Sm", 0.8504, 0.5216, 0.9314], ["Sm", 0.4756, 0.3407, 0.9336], ["O", 0.5009, 0.5043, 0.9624], ["O", 0.235, 0.8524, 0.8476], ["O", 0.6492, 0.0023, 0.6954]]}, "structure_after_r2scan": {"lattice_angstrom": [[9.228, 5.328, 0.0], [-9.228, 5.328, 0.0], [0.0, 0.0, 45.07]], "sites_fractional": [["Si", 0.9983, 0.4978, 0.608], ["Si", 0.1691, 0.8366, 0.608], ["Si", 0.0075, 0.0015, 0.6078], ["Si", 0.1713, 0.3307, 0.6069], ["Si", 0.3233, 0.6576, 0.6073], ["Si", 0.343, 0.1739, 0.6076], ["Si", 0.4981, 0.5084, 0.6068], ["Si", 0.6729, 0.8355, 0.6063], ["Si", 0.4984, 0.9941, 0.6092], ["Si", 0.6679, 0.3375, 0.6076], ["Si", 0.8316, 0.6656, 0.6082], ["Si", 0.8418, 0.1658, 0.6084], ["C", 0.1634, 0.6673, 0.594], ["C", 0.337, 0.002, 0.5945], ["C", 0.1718, 0.1655, 0.5934], ["C", 0.3311, 0.4987, 0.5923], ["C", 0.4986, 0.8286, 0.5948], ["C", 0.5041, 0.3409, 0.5937], ["C", 0.6692, 0.6685, 0.5931], ["C", 0.8397, 0.0017, 0.5936], ["C", 0.669, 0.1659, 0.5962], ["C", 0.8343, 0.5006, 0.5939], ["C", 0.0003, 0.8321, 0.5944], ["C", 0.003, 0.3336, 0.5942], ["Si", 0.1657, 0.6667, 0.5522], ["Si", 0.3339, 0.0001, 0.5525], ["Si", 0.1675, 0.1662, 0.552], ["Si", 0.3328, 0.4996, 0.5515], ["Si", 0.4991, 0.832, 0.5525], ["Si", 0.5006, 0.335, 0.5521], ["Si", 0.6673, 0.6668, 0.5518], ["Si", 0.8349, 0.0005, 0.552], ["Si", 0.6671, 0.1664, 0.553], ["Si", 0.8336, 0.5003, 0.5522], ["Si", 0.9998, 0.8328, 0.5524], ["Si", 0.0004, 0.3334, 0.5523], ["C", 0.1667, 0.5, 0.5383], ["C", 0.3333, 0.8333, 0.5383], ["C", 0.1667, 1.0, 0.5383], ["C", 0.3333, 0.3333, 0.5383], ["C", 0.5, 0.6667, 0.5383], ["C", 0.5, 0.1667, 0.5383], ["C", 0.6667, 0.5, 0.5383], ["C", 0.8333, 0.8333, 0.5383], ["C", 0.6667, 1.0, 0.5383], ["C", 0.8333, 0.3333, 0.5383], ["C", 0.0, 0.6667, 0.5383], ["C", 0.0, 0.1667, 0.5383], ["Si", 0.1667, 0.5, 0.4963], ["Si", 0.3333, 0.8333, 0.4963], ["Si", 0.1667, 1.0, 0.4963], ["Si", 0.3333, 0.3333, 0.4963], ["Si", 0.5, 0.6667, 0.4963], ["Si", 0.5, 0.1667, 0.4963], ["Si", 0.6667, 0.5, 0.4963], ["Si", 0.8333, 0.8333, 0.4963], ["Si", 0.6667, 1.0, 0.4963], ["Si", 0.8333, 0.3333, 0.4963], ["Si", 0.0, 0.6667, 0.4963], ["Si", 0.0, 0.1667, 0.4963], ["C", 0.1667, 0.6667, 0.4823], ["C", 0.3333, 0.0, 0.4823], ["C", 0.1667, 0.1667, 0.4823], ["C", 0.3333, 0.5, 0.4823], ["C", 0.5, 0.8333, 0.4823], ["C", 0.5, 0.3333, 0.4823], ["C", 0.6667, 0.6667, 0.4823], ["C", 0.8333, 0.0, 0.4823], ["C", 0.6667, 0.1667, 0.4823], ["C", 0.8333, 0.5, 0.4823], ["C", 0.0, 0.8333, 0.4823], ["C", 0.0, 0.3333, 0.4823], ["Si", 0.1667, 0.6667, 0.4404], ["Si", 0.3333, 0.0, 0.4404], ["Si", 0.1667, 0.1667, 0.4404], ["Si", 0.3333, 0.5, 0.4404], ["Si", 0.5, 0.8333, 0.4404], ["Si", 0.5, 0.3333, 0.4404], ["Si", 0.6667, 0.6667, 0.4404], ["Si", 0.8333, 0.0, 0.4404], ["Si", 0.6667, 0.1667, 0.4404], ["Si", 0.8333, 0.5, 0.4404], ["Si", 0.0, 0.8333, 0.4404], ["Si", 0.0, 0.3333, 0.4404], ["C", 1.0, 0.5, 0.4266], ["C", 0.1667, 0.8333, 0.4266], ["C", 0.0, 0.0, 0.4266], ["C", 0.1667, 0.3333, 0.4266], ["C", 0.3333, 0.6667, 0.4266], ["C", 0.3333, 0.1667, 0.4266], ["C", 0.5, 0.5, 0.4266], ["C", 0.6667, 0.8333, 0.4266], ["C", 0.5, 1.0, 0.4266], ["C", 0.6667, 0.3333, 0.4266], ["C", 0.8333, 0.6667, 0.4266], ["C", 0.8333, 0.1667, 0.4266], ["Si", 1.0, 0.5, 0.3846], ["Si", 0.1667, 0.8333, 0.3846], ["Si", 0.0, 0.0, 0.3846], ["Si", 0.1667, 0.3333, 0.3846], ["Si", 0.3333, 0.6667, 0.3846], ["Si", 0.3333, 0.1667, 0.3846], ["Si", 0.5, 0.5, 0.3846], ["Si", 0.6667, 0.8333, 0.3846], ["Si", 0.5, 1.0, 0.3846], ["Si", 0.6667, 0.3333, 0.3846], ["Si", 0.8333, 0.6667, 0.3846], ["Si", 0.8333, 0.1667, 0.3846], ["C", 0.1667, 0.6667, 0.3706], ["C", 0.3333, 0.0, 0.3706], ["C", 0.1667, 0.1667, 0.3706], ["C", 0.3333, 0.5, 0.3706], ["C", 0.5, 0.8333, 0.3706], ["C", 0.5, 0.3333, 0.3706], ["C", 0.6667, 0.6667, 0.3706], ["C", 0.8333, 0.0, 0.3706], ["C", 0.6667, 0.1667, 0.3706], ["C", 0.8333, 0.5, 0.3706], ["C", 0.0, 0.8333, 0.3706], ["C", 0.0, 0.3333, 0.3706], ["H", 0.1667, 0.6667, 0.3468], ["H", 0.3333, 0.0, 0.3468], ["H", 0.1667, 0.1667, 0.3468], ["H", 0.3333, 0.5, 0.3468], ["H", 0.5, 0.8333, 0.3468], ["H", 0.5, 0.3333, 0.3468], ["H", 0.6667, 0.6667, 0.3468], ["H", 0.8333, 0.0, 0.3468], ["H", 0.6667, 0.1667, 0.3468], ["H", 0.8333, 0.5, 0.3468], ["H", 0.0, 0.8333, 0.3468], ["H", 0.0, 0.3333, 0.3468], ["Si", 0.0036, 0.5035, 0.0005], ["Si", 0.1676, 0.8333, 0.0023], ["Si", 0.9922, 0.9957, 0.0019], ["Si", 0.1642, 0.3339, 0.9994], ["Si", 0.3321, 0.6678, 0.9994], ["Si", 0.3265, 0.1644, 0.9994], ["Si", 0.4999, 0.504, 0.9984], ["Si", 0.6636, 0.834, 0.0014], ["Si", 0.4993, 0.9997, 0.0022], ["Si", 0.6665, 0.3355, 0.9986], ["Si", 0.833, 0.6665, 0.0001], ["Si", 0.8302, 0.1666, 0.0017], ["C", 0.1674, 0.6677, 0.015], ["C", 0.3329, 0.0023, 0.0143], ["C", 0.1622, 0.1657, 0.0135], ["C", 0.3323, 0.5001, 0.0131], ["C", 0.4973, 0.8329, 0.0147], ["C", 0.4975, 0.3333, 0.0121], ["C", 0.6664, 0.6667, 0.0139], ["C", 0.8298, 0.0009, 0.0154], ["C", 0.6649, 0.1692, 0.0141], ["C", 0.8331, 0.4998, 0.0133], ["C", 0.9992, 0.832, 0.0145], ["C", 0.999, 0.334, 0.0138], ["Si", 0.1669, 0.6665, 0.0562], ["Si", 0.3334, 0.0008, 0.0562], ["Si", 0.1661, 0.1669, 0.0557], ["Si", 0.3333, 0.4999, 0.0553], ["Si", 0.4991, 0.8326, 0.0562], ["Si", 0.4995, 0.3333, 0.055], ["Si", 0.6664, 0.6661, 0.0557], ["Si", 0.8326, 0.0002, 0.0565], ["Si", 0.6664, 0.1676, 0.056], ["Si", 0.8331, 0.4998, 0.0556], ["Si", 0.9995, 0.8325, 0.0562], ["Si", 0.0002, 0.3335, 0.0558], ["C", 0.1667, 0.5, 0.0697], ["C", 0.3333, 0.8333, 0.0697], ["C", 0.1667, 1.0, 0.0697], ["C", 0.3333, 0.3333, 0.0697], ["C", 0.5, 0.6667, 0.0697], ["C", 0.5, 0.1667, 0.0697], ["C", 0.6667, 0.5, 0.0697], ["C", 0.8333, 0.8333, 0.0697], ["C", 0.6667, 1.0, 0.0697], ["C", 0.8333, 0.3333, 0.0697], ["C", 0.0, 0.6667, 0.0697], ["C", 0.0, 0.1667, 0.0697], ["Si", 0.1667, 0.5, 0.1117], ["Si", 0.3333, 0.8333, 0.1117], ["Si", 0.1667, 1.0, 0.1117], ["Si", 0.3333, 0.3333, 0.1117], ["Si", 0.5, 0.6667, 0.1117], ["Si", 0.5, 0.1667, 0.1117], ["Si", 0.6667, 0.5, 0.1117], ["Si", 0.8333, 0.8333, 0.1117], ["Si", 0.6667, 1.0, 0.1117], ["Si", 0.8333, 0.3333, 0.1117], ["Si", 0.0, 0.6667, 0.1117], ["Si", 0.0, 0.1667, 0.1117], ["C", 0.1667, 0.6667, 0.1257], ["C", 0.3333, 0.0, 0.1257], ["C", 0.1667, 0.1667, 0.1257], ["C", 0.3333, 0.5, 0.1257], ["C", 0.5, 0.8333, 0.1257], ["C", 0.5, 0.3333, 0.1257], ["C", 0.6667, 0.6667, 0.1257], ["C", 0.8333, 0.0, 0.1257], ["C", 0.6667, 0.1667, 0.1257], ["C", 0.8333, 0.5, 0.1257], ["C", 0.0, 0.8333, 0.1257], ["C", 0.0, 0.3333, 0.1257], ["Si", 0.1667, 0.6667, 0.1676], ["Si", 0.3333, 0.0, 0.1676], ["Si", 0.1667, 0.1667, 0.1676], ["Si", 0.3333, 0.5, 0.1676], ["Si", 0.5, 0.8333, 0.1676], ["Si", 0.5, 0.3333, 0.1676], ["Si", 0.6667, 0.6667, 0.1676], ["Si", 0.8333, 0.0, 0.1676], ["Si", 0.6667, 0.1667, 0.1676], ["Si", 0.8333, 0.5, 0.1676], ["Si", 0.0, 0.8333, 0.1676], ["Si", 0.0, 0.3333, 0.1676], ["C", 1.0, 0.5, 0.1814], ["C", 0.1667, 0.8333, 0.1814], ["C", 0.0, 0.0, 0.1814], ["C", 0.1667, 0.3333, 0.1814], ["C", 0.3333, 0.6667, 0.1814], ["C", 0.3333, 0.1667, 0.1814], ["C", 0.5, 0.5, 0.1814], ["C", 0.6667, 0.8333, 0.1814], ["C", 0.5, 1.0, 0.1814], ["C", 0.6667, 0.3333, 0.1814], ["C", 0.8333, 0.6667, 0.1814], ["C", 0.8333, 0.1667, 0.1814], ["Si", 1.0, 0.5, 0.2235], ["Si", 0.1667, 0.8333, 0.2235], ["Si", 0.0, 0.0, 0.2235], ["Si", 0.1667, 0.3333, 0.2235], ["Si", 0.3333, 0.6667, 0.2235], ["Si", 0.3333, 0.1667, 0.2235], ["Si", 0.5, 0.5, 0.2235], ["Si", 0.6667, 0.8333, 0.2235], ["Si", 0.5, 1.0, 0.2235], ["Si", 0.6667, 0.3333, 0.2235], ["Si", 0.8333, 0.6667, 0.2235], ["Si", 0.8333, 0.1667, 0.2235], ["C", 0.1667, 0.6667, 0.2375], ["C", 0.3333, 0.0, 0.2375], ["C", 0.1667, 0.1667, 0.2375], ["C", 0.3333, 0.5, 0.2375], ["C", 0.5, 0.8333, 0.2375], ["C", 0.5, 0.3333, 0.2375], ["C", 0.6667, 0.6667, 0.2375], ["C", 0.8333, 0.0, 0.2375], ["C", 0.6667, 0.1667, 0.2375], ["C", 0.8333, 0.5, 0.2375], ["C", 0.0, 0.8333, 0.2375], ["C", 0.0, 0.3333, 0.2375], ["H", 0.1667, 0.6667, 0.2612], ["H", 0.3333, 0.0, 0.2612], ["H", 0.1667, 0.1667, 0.2612], ["H", 0.3333, 0.5, 0.2612], ["H", 0.5, 0.8333, 0.2612], ["H", 0.5, 0.3333, 0.2612], ["H", 0.6667, 0.6667, 0.2612], ["H", 0.8333, 0.0, 0.2612], ["H", 0.6667, 0.1667, 0.2612], ["H", 0.8333, 0.5, 0.2612], ["H", 0.0, 0.8333, 0.2612], ["H", 0.0, 0.3333, 0.2612], ["Si", 0.9186, 0.904, 0.8079], ["O", 0.8215, 0.6555, 0.6448], ["O", 0.8585, 0.0664, 0.9162], ["O", 0.1702, 0.8483, 0.6447], ["O", 0.7968, 0.2554, 0.8582], ["Si", 0.6056, 0.4072, 0.7884], ["Sm", 0.0583, 0.8299, 0.8736], ["O", 0.1802, 0.8362, 0.9662], ["O", 0.5554, 0.9191, 0.8619], ["O", 0.4627, 0.0258, 0.8158], ["O", 0.6716, 0.3459, 0.9614], ["O", 0.5136, 0.8559, 0.7592], ["Sm", 0.5733, 0.9001, 0.8052], ["O", 0.9098, 0.782, 0.8326], ["O", 0.2188, 0.2673, 0.7571], ["O", 0.9073, 0.8132, 0.7779], ["Sm", 0.7869, 0.7142, 0.7329], ["O", 0.5101, 0.2578, 0.7697], ["O", 0.0133, 0.2404, 0.8416], ["O", 0.8676, 0.9678, 0.7342], ["O", 0.0114, 0.4694, 0.8226], ["O", 0.3248, 0.0653, 0.7273], ["O", 0.6678, 0.3467, 0.6442], ["Sm", 0.7179, 0.0497, 0.738], ["O", 0.2815, 0.303, 0.9029], ["Sm", 0.1066, 0.4099, 0.6751], ["O", 0.8894, 0.2674, 0.7041], ["O", 0.3571, 0.9694, 0.9179], ["O", 0.8194, 0.1635, 0.9655], ["O", 0.8102, 0.5455, 0.7072], ["O", 0.615, 0.2219, 0.7199], ["Si", 0.1921, 0.8542, 0.9317], ["Sm", 0.8254, 0.036, 0.8656], ["Sm", 0.6828, 0.1728, 0.6696], ["O", 0.2945, 0.4809, 0.7159], ["Sm", 0.0655, 0.2929, 0.7901], ["O", 0.7673, 0.5036, 0.7749], ["Sm", 0.2146, 0.2186, 0.8574], ["O", 0.3915, 0.6347, 0.8832], ["O", 0.3121, 0.4054, 0.8251], ["Si", 0.5053, 0.9825, 0.9317], ["O", 0.4984, 0.9802, 0.6456], ["Si", 0.4723, 0.2138, 0.7342], ["O", 0.8555, 0.2337, 0.7712], ["O", 0.3087, 0.1595, 0.9625], ["Si", 0.8123, 0.179, 0.9307], ["O", 0.837, 0.6664, 0.9631], ["O", 0.0093, 0.8592, 0.7063], ["Si", 0.2884, 0.9515, 0.8191], ["Si", 0.2782, 0.3262, 0.7236], ["Si", 0.5294, 0.7942, 0.8865], ["O", 0.5019, 0.0013, 0.9659], ["Sm", 0.9998, 0.6626, 0.7968], ["O", 0.5211, 0.8498, 0.9192], ["Sm", 0.0076, 0.6749, 0.6748], ["O", 0.577, 0.3694, 0.8858], ["O", 0.2816, 0.5425, 0.7837], ["O", 0.2963, 0.6351, 0.643], ["O", 0.0884, 0.4632, 0.8754], ["Si", 0.4079, 0.5277, 0.8005], ["O", 0.4444, 0.3424, 0.7189], ["Sm", 0.8541, 0.963, 0.6782], ["Sm", 0.2873, 0.6715, 0.7402], ["Sm", 0.2583, 0.6081, 0.8435], ["O", 0.0184, 0.5143, 0.9644], ["Sm", 0.7954, 0.8167, 0.9347], ["O", 0.3669, 0.1903, 0.6436], ["O", 0.3264, 0.6659, 0.9636], ["O", 0.9896, 0.491, 0.6447], ["O", 0.8427, 0.6507, 0.8924], ["O", 0.158, 0.3317, 0.9625], ["Sm", 0.616, 0.4872, 0.6734], ["O", 0.0661, 0.5882, 0.7591], ["O", 0.1968, 0.9106, 0.7887], ["O", 0.0951, 0.9215, 0.9199], ["O", 0.1611, 0.1958, 0.7028], ["O", 0.1789, 0.3209, 0.6424], ["O", 0.8554, 0.1593, 0.6452], ["O", 0.9184, 0.3374, 0.9187], ["Sm", 0.6651, 0.5787, 0.861], ["O", 0.1298, 0.703, 0.9132], ["Sm", 0.5622, 0.1885, 0.8578], ["O", 0.0219, 0.003, 0.6445], ["Sm", 0.1063, 0.1381, 0.9324], ["O", 0.9706, 0.9792, 0.9662], ["O", 0.7881, 0.9326, 0.8178], ["Sm", 0.1026, 0.0144, 0.749], ["O", 0.6626, 0.8352, 0.9658], ["O", 0.282, 0.0523, 0.8463], ["O", 0.6094, 0.3827, 0.8241], ["O", 0.4918, 0.674, 0.8209], ["Si", 0.9677, 0.3617, 0.8515], ["Sm", 0.8636, 0.4073, 0.7369], ["O", 0.0557, 0.0659, 0.8023], ["Sm", 0.1915, 0.5165, 0.9301], ["O", 0.6467, 0.7005, 0.6972], ["Sm", 0.2168, 0.0438, 0.6742], ["O", 0.6774, 0.783, 0.8848], ["O", 0.5276, 0.5072, 0.7826], ["O", 0.496, 0.5378, 0.6425], ["O", 0.177, 0.6419, 0.6984], ["O", 0.6877, 0.8453, 0.6424], ["O", 0.6451, 0.1281, 0.9173], ["Sm", 0.4911, 0.7552, 0.6694], ["O", 0.0208, 0.022, 0.875], ["Sm", 0.8651, 0.5137, 0.9316], ["Sm", 0.4759, 0.3324, 0.9343], ["O", 0.5053, 0.5083, 0.9618], ["O", 0.2065, 0.7868, 0.8355], ["O", 0.6457, 0.9691, 0.6939]]}, "definitions": "The barrier for holes is the channel's valence edge less the insulator's, and that for electrons is the insulator's conduction edge less the channel's. By our own rule, the glass's valence edge passes over one filled level for every 20 anions, which in oxides usually puts it 0.2 to 0.7 eV under the highest, and with nitrogen can put it further. Its conduction edge passes over up to as many empty levels that are spread over fewer than ten atoms.", "run_times": ["r²SCAN and HSE06 on the channel's crystal in our DFT code (8 atoms): 8 s on 16 vCPUs (Intel Xeon).", "melt, quench and vibrations of the glass with PET-MAD, 6 runs (98 atoms): 965 to 2,039 s each on 4 vCPUs (AMD EPYC, Intel Xeon).", "r²SCAN relaxation of the glass in our DFT code, 6 runs (98 atoms): 148 to 1,023 s each on 16 vCPUs (Intel Xeon).", "levels of the glass in our DFT code, once with HSE06 and twice with dielectric-dependent PBE0, 6 runs (98 atoms): 251 to 638 s each on 16 vCPUs (Intel Xeon).", "melt and quench of the insulator on the channel with PET-MAD, 10 runs (278 atoms): 823 to 2,029 s each on 16 vCPUs (AMD EPYC, Intel Xeon).", "r²SCAN relaxation of the stack in our DFT code, 10 runs (374 atoms): 211 to 710 s each on 16 vCPUs (Intel Xeon)."]}